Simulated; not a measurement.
{"formula": "Y3Fe8Co", "space_group": "R-3m", "property": "orbital make-up of the electronic states", "method": {"name": "r²SCAN, with Löwdin's projections of the states", "program": "our DFT code", "known_error": "In our tests on 61 crystals, our DFT code and VASP agreed within 0.05 eV on a centre and 1 point on a share nine times in ten, but another choice of orbitals often changes a share by 10 to 60% of itself, and typically moves a centre by 0.1 eV, or by 0.3 for an early metal's d and 0.7 for a metal's p."}, "notes": ["Our DFT code projects the states on free atoms' orbitals, made orthogonal by Löwdin's method, and our own script averages over energy, so counts and shares are approximate.", "A shell's centre is the mean energy of the middle 80% of its filled states, over all its element's atoms, and its marks are the means around their 10% and 90% points. Its count includes its share of the bonds, so a formally empty shell has one too.", "Energies are from the Fermi level, and states are counted down to −12 eV, or −17 for Y 4d. A shell may have gaps between its marks, so its centre is a mean and needn't be a level. Weight in a distant band can pull a mark far out, and the centre too.", "Densities of states are of both spins, and are converged to about 5%, except beside narrow peaks and in dips. Those at the Fermi level are averaged over about 0.1 eV, so beside a steep edge they take in its tail.", "The rest of the states lies in shells that aren't named, such as most elements' outer s, or in no orbital, as between the atoms. Most metals' empty p shells aren't projected on, so their neighbours' counts and shares take in part of that weight.", "The d shell of Y is wide enough to take in part of the neighbours' states, so its weight in the filled states and at the Fermi level can be too high.", "The remaining notes are on the crystal's structure and ground state.", "r²SCAN puts the magnetic metals Cr, Fe and Co too low in energy beside many of their compounds, so one that has been made can seem unstable, most of all where that element is among its competing phases.", "r²SCAN can give a metal moments that are too large, or that the real one lacks, and can choose the wrong order."], "structure": {"cell": {"a": 5.179, "c": 24.217}, "sites": [["Y", "3a", 0, 0, 0], ["Y", "6c", 0, 0, 0.1422], ["Fe", "6c", 0, 0, 0.3327], ["Fe", "18h", 0.1657, 0.8343, 0.4144], ["Co", "3b", 0, 0, 0.5]], "relaxed_in": "r²SCAN", "starting_structure": "a calculated one from the Open Quantum Materials Database"}, "values": {"filled_shells": {"Y 4d": {"electrons_per_atom": 2.3, "centre_eV": -2.04, "lower_mark_eV": -4.3, "upper_mark_eV": -0.4}, "Fe 3d": {"electrons_per_atom": 6.7, "centre_eV": -2.4, "lower_mark_eV": -4.1, "upper_mark_eV": -0.7}, "Co 3d": {"electrons_per_atom": 7.8, "centre_eV": -2.1, "lower_mark_eV": -3.6, "upper_mark_eV": -0.9}}, "states_at_the_fermi_level_per_eV_per_atom": 0.46, "mean_states_per_eV_per_atom_in_ranges_from_the_fermi_level": {"−1.5 to 0 eV": 1.3, "−0.3 to 0 eV": 0.74, "0 to 0.3 eV": 0.53, "0 to 1.5 eV": 0.81}, "shares_at_the_fermi_level_percent": {"Fe 3d": 58, "Y 4d": 17, "Co 3d": 3, "the rest": 22}, "states_at_the_fermi_level_per_eV_per_atom_of_its_element": {"Y 4d": 0.32, "Fe 3d": 0.4, "Co 3d": 0.18}}, "ground_state": {"method": "r²SCAN", "program": "our DFT code", "energy_above_hull_meV_per_atom": 21, "magnetic_order": "ferromagnetic"}, "notes_on_the_results": {"notes": ["Within 1.5 eV of the Fermi level the density of states, per eV and atom and averaged over about 0.1 eV, is highest (1.92) at −1.10 eV. Within 1.5 eV of the Fermi level it is lowest (0.46) at the Fermi level."]}, "run_times": {"this_property": ["Our DFT code, r²SCAN single point with density of states (12 atoms, 8×8×8 k-mesh, 15×15×15 k-mesh for the density of states, spin-polarised): 76 s on 16 vCPUs (AMD EPYC)."]}}